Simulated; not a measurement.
{"material": "GaN with Mg on 4.17% of the cation sites and Sn on 4.17% of the cation sites, stress-free", "series": ["GaN with 2 Mg on cation sites and 2 X on cation sites, in a cell of 48 formula units, stress-free: the element X changes", "GaN with 2 X on cation sites and 2 Sn on cation sites, in a cell of 48 formula units, stress-free: the element X changes", "GaN with n Mg on cation sites and n Sn on cation sites, in a cell of 48 formula units, stress-free: the number n changes"], "method": "Plane-wave PAW DFT in our DFT code, with static nuclei, in a neutral periodic cell of 48 formula units, Ga44Mg2Sn2N48. Structures were searched with the learned potential PET-MAD, which also proposed the steps, and relaxed on r²SCAN+rVV10's forces at the k-point (¼, ¼, ¼). Values in r²SCAN, PBEsol and LDA are each relaxed again in that functional, on its own lattice, and HSE06's are single points on the r²SCAN+rVV10 structures. Energies, gaps and charges are taken on four k-points that include Γ, after a search for lower electronic states, which also tries spin in the main method, and in the others if the gap is narrow. A gap is between the last filled and the first empty level there, a defect's included. The smooth cutoff is centred at 570 eV, or 510 eV in HSE06. The cell's size and c/a are free, and it keeps its hexagonal shape. The cations are in one fixed quasi-random arrangement. Coordinations are Hoppe's effective ones, with their weighted bond lengths. The dopants' and vacancies' sites aren't searched again in the reversed state, so it can differ in energy. Uniform reversal is a climbing elastic band on which the columns of atoms along c are held in step. The atoms are otherwise free. A barrier is its top over the starting state. That top wasn't tested for a second unstable direction, so a lower way may lie beside it. The polarisation is half the charge that a reversal moves along c, by Berry phases. Those phases, and the images' and the reversed state's energies, are at (¼, ¼, ¼). The steepest slope is the field along c at which the band's own path would run downhill throughout. Nothing is relaxed in a field, so it only estimates the intrinsic coercive field. Real films switch by nuclei and moving walls, at lower fields. The free path holds no atoms, and its barrier depends on the cell's size. It was searched with PET-MAD, on which its way between the saddles rests. The other methods have only the saddle that is highest in the main one.", "known_errors": ["The checks against measurements give mean differences, for r²SCAN+rVV10 unless another method is named. Our marks were set beforehand. A value's is in brackets, and changes between compositions or stresses have to be within 50% of their size, with 80% going the right way.", "The polarisation, against the remanent one of AlScN, AlBN, AlYN, AlGdN, GaScN and ZnMgO films: 7% off on 15 values (mark 10%); the changes are 37% off; 6 of 6 go the right way. This met our marks.", "The steepest slope of a uniform reversal's energy against its polarisation, in stress-free cells, against alloy films' coercive fields: 4.0 times as large on 9 values (mark 50%). This missed our marks. In clamped AlScN it's 6 times. Films switch by nuclei and moving walls.", "That slope's relative changes, against those of coercive fields: the changes are 39% off; 12 of 14 go the right way. This met our marks.", "Barriers have no measured values. Other dopants weren't checked, nor the effects of vacancies.", "VASP's r²SCAN+rVV10 differs by 1% on 6 barriers (of 228 meV per formula unit on average).", "In undoped crystals, on 24 barriers (of 409 meV per formula unit on average), the differences from the RPA are 3% for r²SCAN+rVV10, 4% for r²SCAN, 8% for PBEsol, 4% for LDA and 2% for HSE06.", "The free path is searched twice, the second time harder, and the lower sound one is kept. ", "Our DFT code warns that the Berry phases' mesh is coarse, but 2×2×4 k-points changed 7 polarisations by 0.2% at most.", "Another quasi-random arrangement of the dopants changed 12 uniform barriers by 4% on average, and 19 meV per formula unit at most."], "starting_state": {"r²SCAN+rVV10": {"a_A": 3.197, "c_A": 5.199, "c_over_a": 1.626, "mean_u": 0.3772, "least_and_most_buckling_of_a_column_A": [0.58, 0.66], "volume_per_cation_site_A3": 23.0, "by_element": {"Ga": {"coordination": 4.0, "bond_A": 1.946, "bader_charge_e": 1.66}, "Mg": {"coordination": 4.0, "bond_A": 2.041, "bader_charge_e": 1.7}, "Sn": {"coordination": 4.0, "bond_A": 2.047, "bader_charge_e": 2.04}, "N": {"coordination": 4.0, "bond_A": 1.953, "bader_charge_e": -1.68}}}, "gap_eV": {"r²SCAN+rVV10": 2.11, "HSE06": 2.98}}, "uniform_reversal": {"by the layered hexagonal structure": {"motion": "Each buckled layer flattens, and buckles the other way.", "barrier_meV_per_formula_unit": {"r²SCAN+rVV10": 450.3, "r²SCAN": 456.3, "PBEsol": 430.4, "LDA": 447.0, "HSE06": 452.1}, "polarisation_uC_per_cm2": {"r²SCAN+rVV10": 132.1, "r²SCAN": 131.5, "PBEsol": 131.7, "LDA": 134.5}, "steepest_slope_as_a_field_there_and_back_MV_per_cm": {"r²SCAN+rVV10": [38.8, 38.2], "r²SCAN": [37.5, 37.0], "PBEsol": [37.4, 37.0], "LDA": [38.9, 38.6]}, "reversed_state's_energy_meV_per_formula_unit": {"r²SCAN+rVV10": 0.8, "r²SCAN": 0.8, "PBEsol": 0.8, "LDA": 0.9}, "r²SCAN+rVV10": {"anions'_mean_travel_against_the_cations_A": 1.276, "effective_charge_of_an_anion_over_that_travel_e": -2.97, "images": {"charge_switched_uC_per_cm2": [0.0, 6.7, 17.5, 35.3, 61.7, 94.7, 132.0, 169.1, 202.3, 228.6, 246.6, 257.5, 264.2], "energy_meV_per_formula_unit": [0.0, 22.9, 83.0, 175.0, 293.8, 404.5, 451.0, 404.9, 293.8, 175.0, 83.1, 23.3, 0.8], "largest_force_left_eV_per_A": 0.07}}, "top": {"r²SCAN+rVV10": {"a_A": 3.326, "c_A": 4.699, "c_over_a": 1.413, "mean_u": 0.4999, "least_and_most_buckling_of_a_column_A": [0.0, 0.0], "volume_per_cation_site_A3": 22.5, "by_element": {"Ga": {"coordination": 3.5, "bond_A": 1.94, "bader_charge_e": 1.7}, "Mg": {"coordination": 4.1, "bond_A": 2.076, "bader_charge_e": 1.71}, "Sn": {"coordination": 4.5, "bond_A": 2.08, "bader_charge_e": 2.16}, "N": {"coordination": 3.6, "bond_A": 1.95, "bader_charge_e": -1.72}}}, "gap_eV": {"r²SCAN+rVV10": 1.68, "HSE06": 2.51}}}}, "lowest_free_path_found": {"search": "PET-MAD relaxed 10 paths, towards 1 reversed state. The one that was kept, by its r²SCAN+rVV10 top, began as the route by the layered hexagonal structure, taken by single columns. It has 21 high summits in PET-MAD, of which r²SCAN+rVV10 refined 1.", "barrier_meV_per_formula_unit": {"r²SCAN+rVV10": 113.6, "r²SCAN": 107.6, "PBEsol": 106.6, "LDA": 114.1, "HSE06": 104.3}, "r²SCAN+rVV10": {"barrier_eV_per_cell": 5.45, "barrier_over_the_lowest_uniform_one": 0.25, "columns_at_the_top": {"under a fifth of the way": 10, "on their way": 1, "over four fifths of the way": 13}}, "top": {"r²SCAN+rVV10": {"a_A": 3.211, "c_A": 5.277, "c_over_a": 1.643, "mean_u": 0.5178, "least_and_most_buckling_of_a_column_A": [-0.7, 0.7], "volume_per_cation_site_A3": 23.56, "by_element": {"Ga": {"coordination": 3.9, "bond_A": 1.943, "bader_charge_e": 1.67}, "Mg": {"coordination": 4.0, "bond_A": 2.041, "bader_charge_e": 1.7}, "Sn": {"coordination": 3.9, "bond_A": 2.044, "bader_charge_e": 2.05}, "N": {"coordination": 3.9, "bond_A": 1.95, "bader_charge_e": -1.69}}}, "gap_eV": {"r²SCAN+rVV10": 2.0, "HSE06": 2.87}}}, "changes": {"from": "GaN, stress-free", "the barrier to uniform reversal by the layered hexagonal structure, in meV per formula unit": {"r²SCAN+rVV10": -39.9, "r²SCAN": -39.1, "PBEsol": -37.7, "LDA": -40.0, "HSE06": -37.6, "methods_agree_on_the_sign": "yes"}, "the barrier on the lowest free path found, in meV per formula unit": {"r²SCAN+rVV10": -12.6, "r²SCAN": -12.4, "PBEsol": -11.9, "LDA": -12.5, "HSE06": -12.1, "methods_agree_on_the_sign": "yes"}, "the polarisation that reverses by the layered hexagonal structure, in μC/cm²": {"r²SCAN+rVV10": -2.1, "r²SCAN": -2.0, "PBEsol": -2.0, "LDA": -2.1, "methods_agree_on_the_sign": "yes"}}, "r²SCAN+rVV10_structure_at_the_top_by_the_layered_hexagonal_structure": {"cell_A": [[9.977, 0.0, 0.0], [0.0, 11.52, 0.0], [0.0, 0.0, 9.398]], "fractional_positions": {"Ga": "0.0027 0.0001 0.9703; 0.1691 0.2474 0.9702; 0.0006 0.1669 0.2169; 0.1650 0.4156 0.2109; 0.9978 0.0004 0.4684; 0.1640 0.2495 0.4685; 0.0001 0.1671 0.7218; 0.1630 0.4155 0.7271; 0.9989 0.5002 0.9695; 0.1652 0.7536 0.9686; 0.0028 0.6660 0.2164; 0.1672 0.9178 0.2288; 0.9951 0.4996 0.4691; 0.1618 0.7514 0.4700; 0.0012 0.6655 0.7223; 0.1659 0.9182 0.7099; 0.3327 0.0004 0.9696; 0.4980 0.2466 0.9571; 0.3342 0.1671 0.2288; 0.5007 0.4110 0.2112; 0.5026 0.2486 0.4814; 0.3320 0.1635 0.7101; 0.3342 0.4998 0.9636; 0.4988 0.7543 0.9617; 0.3304 0.6680 0.2119; 0.4978 0.9208 0.2288; 0.5021 0.7526 0.4771; 0.3295 0.6698 0.7261; 0.4995 0.9195 0.7102; 0.6650 0.9992 0.9695; 0.8330 0.2479 0.9695; 0.6648 0.1667 0.2173; 0.8339 0.4129 0.2156; 0.6699 0.9995 0.4695; 0.8331 0.2483 0.4692; 0.6678 0.1633 0.7214; 0.8367 0.4151 0.7232; 0.6670 0.4981 0.9534; 0.8360 0.7527 0.9633; 0.8349 0.9206 0.2172; 0.6710 0.4977 0.4858; 0.8366 0.7522 0.4758; 0.6695 0.6692 0.7209; 0.8350 0.9194 0.7217", "Mg": "0.3325 0.0009 0.4691; 0.5006 0.4147 0.7266", "Sn": "0.3332 0.4996 0.4742; 0.6668 0.6651 0.2184", "N": "0.0006 0.0016 0.2166; 0.1665 0.2500 0.2160; 0.9993 0.1660 0.4702; 0.1556 0.4142 0.4641; 0.0005 0.0012 0.7219; 0.1663 0.2506 0.7226; 0.0001 0.1671 0.9684; 0.1683 0.4173 0.9736; 0.9982 0.5003 0.2133; 0.1660 0.7497 0.2164; 0.9989 0.6640 0.4723; 0.1573 0.9135 0.4662; 0.0002 0.4996 0.7251; 0.1645 0.7523 0.7221; 0.9996 0.6672 0.9663; 0.1671 0.9173 0.9725; 0.3327 0.0013 0.2199; 0.4996 0.2481 0.2171; 0.3324 0.1765 0.4703; 0.5101 0.4139 0.4691; 0.3314 0.9979 0.7190; 0.5008 0.2406 0.7212; 0.3328 0.1655 0.9687; 0.4985 0.4165 0.9689; 0.3343 0.5002 0.2281; 0.4920 0.7546 0.2168; 0.3329 0.6763 0.4701; 0.5089 0.9145 0.4723; 0.3242 0.5041 0.7102; 0.5014 0.7491 0.7217; 0.3330 0.6661 0.9676; 0.4990 0.9177 0.9667; 0.6667 0.9994 0.2165; 0.8337 0.2482 0.2197; 0.6678 0.1650 0.4673; 0.8337 0.4148 0.4704; 0.6686 0.9982 0.7223; 0.8328 0.2492 0.7189; 0.6669 0.1661 0.9712; 0.8333 0.4149 0.9682; 0.6671 0.4906 0.2159; 0.8422 0.7545 0.2208; 0.6684 0.6651 0.4613; 0.8340 0.9168 0.4694; 0.6756 0.5057 0.7232; 0.8344 0.7518 0.7181; 0.6674 0.6677 0.9776; 0.8340 0.9174 0.9693"}}, "run_times": ["one route's r²SCAN+rVV10 relaxations and elastic bands in our DFT code, with starts and steps from PET-MAD (96 atoms): 1,065 s on 8 vCPUs (AMD EPYC 9755).", "a search for paths with PET-MAD, and its r²SCAN+rVV10 saddles in our DFT code, 2 runs (96 atoms): 2,179 to 5,061 s each on 16 vCPUs (Intel Xeon 6975P-C).", "r²SCAN+rVV10 single points in our DFT code, with a search for lower electronic states and Bader charges (96 atoms): 875 s on 8 vCPUs (AMD EPYC 9755).", "the phases, bands and saddle relaxed again in r²SCAN, in our DFT code, with steps from PET-MAD (96 atoms): 721 s on 8 vCPUs (AMD EPYC 9755).", "r²SCAN single points in our DFT code, with a search for lower electronic states (96 atoms): 201 s on 8 vCPUs (AMD EPYC 9755).", "the phases, bands and saddle relaxed again in PBEsol, in our DFT code, with steps from PET-MAD (96 atoms): 444 s on 8 vCPUs (AMD EPYC 9755).", "PBEsol single points in our DFT code, with a search for lower electronic states (96 atoms): 280 s on 8 vCPUs (AMD EPYC 9755).", "the phases, bands and saddle relaxed again in LDA, in our DFT code, with steps from PET-MAD (96 atoms): 545 s on 8 vCPUs (AMD EPYC 9755).", "LDA single points in our DFT code, with a search for lower electronic states (96 atoms): 228 s on 8 vCPUs (AMD EPYC 9755).", "HSE06 single points in our DFT code, with a search for lower electronic states (96 atoms): 60 s on one H100.", "r²SCAN+rVV10 single points in our DFT code, with a search for lower electronic states and Berry phases (96 atoms): 214 s on 8 vCPUs (AMD EPYC 9755).", "r²SCAN single points in our DFT code, with a search for lower electronic states and Berry phases (96 atoms): 219 s on 8 vCPUs (AMD EPYC 9755).", "PBEsol single points in our DFT code, with a search for lower electronic states and Berry phases (96 atoms): 224 s on 8 vCPUs (AMD EPYC 9755).", "LDA single points in our DFT code, with a search for lower electronic states and Berry phases (96 atoms): 155 s on 8 vCPUs (AMD EPYC 9755)."]}